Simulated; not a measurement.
{"formula": "Ba8Au2Zn", "space_group": "P1", "property": "a calculation that gave no result", "of": {"calculation": "a calculation under pressure"}, "method": {"name": "a calculation under pressure, for the crystal as relaxed in r²SCAN", "program": "The DFT code for the ground state"}, "caution": "The crystal's structure or ground state is in some doubt; see the notes after the results.", "structure": {"cell": {"a": 7.94, "b": 8.439, "c": 16.467, "alpha": 97.76, "beta": 100.79, "gamma": 95.73}, "sites": [["Ba", "1a", 0, 0, 0], ["Ba", "1a", 0.0043, 0.4945, 0.6188], ["Ba", "1a", 0.3864, 0.8926, 0.5901], ["Ba", "1a", 0.3933, 0.3692, 0.9541], ["Ba", "1a", 0.4235, 0.0555, 0.3665], ["Ba", "1a", 0.4291, 0.5403, 0.2287], ["Ba", "1a", 0.4802, 0.3511, 0.714], ["Ba", "1a", 0.4896, 0.8602, 0.8507], ["Ba", "1a", 0.499, 0.0012, 0.1216], ["Ba", "1a", 0.5081, 0.5057, 0.4901], ["Ba", "1a", 0.8906, 0.3985, 0.085], ["Ba", "1a", 0.8952, 0.8917, 0.464], ["Ba", "1a", 0.9305, 0.5582, 0.8659], ["Ba", "1a", 0.9366, 0.0365, 0.7341], ["Ba", "1a", 0.9672, 0.8521, 0.2216], ["Ba", "1a", 0.9818, 0.3659, 0.3486], ["Au", "1a", 0.1813, 0.1871, 0.1949], ["Au", "1a", 0.2218, 0.7177, 0.3866], ["Au", "1a", 0.6904, 0.686, 0.6919], ["Au", "1a", 0.7315, 0.2152, 0.8845], ["Zn", "1a", 0.214, 0.2127, 0.5215], ["Zn", "1a", 0.6981, 0.7058, 0.0247]], "relaxed_in": "r²SCAN", "starting_structure": "a calculated one from the Alexandria database"}, "ground_state": {"method": "r²SCAN", "program": "dft", "energy_above_hull_meV_per_atom": 60, "magnetic_order": "ferromagnetic", "kind_of_order_is_decided_in_this_method": false}, "notes_on_the_results": {"notes": ["A strained cell's calculation didn't finish.", "The remaining notes are on the crystal's structure and ground state.", "The crystal's relaxation began in space group Cm with 11 atoms in the primitive cell, and didn't keep that symmetry.", "The magnetic order is undecided, since the orders that were compared may have ended in different structures or states. DFT often gives a metal weak moments that the real one lacks, so this one's may not be real."]}, "run_times": {"this_calculation": ["r²SCAN relaxation in a fixed cell, with its SCF unconverged (22 atoms, 108 k-points, spin-polarised): 45 min on 16 vCPUs (Intel Xeon).", "r²SCAN relaxation in a fixed cell, unfinished (22 atoms, 108 k-points, spin-polarised): 5.0 h on 32 vCPUs (Intel Xeon).", "Together these used 172 vCPU-hours."]}}